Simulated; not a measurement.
{"formula": "Tl2InPuBr6", "space_group": "P2_1/c", "property": "magnetic ground state among collinear orders", "method": {"name": "r²SCAN+U (U = 1 eV on Pu)", "program": "dft", "known_error": "Our tests don't give its error for the magnetic order of a compound of Np or Pu, and it can choose the wrong order, or give one to a crystal that really has none."}, "notes": ["The moments are spins alone, and a site's is that within a sphere whose radius is about 0.4 of its atom's shortest bond.", "The values with spin–orbit coupling rest on a further run, with no atom moved and the spins started along c. All the others leave it out. A small change in an actinide's spin doesn't show that the coupling matters little.", "The moments on plutonium are the spins alone, without the orbital moment, which opposes the spin and is usually as large or larger. The real moments on plutonium, and their order, may be quite different, or they may vanish. With five 5f electrons plutonium's real moment is about 1 μB at most, and with six it is zero, so a larger spin here doesn't mean a larger real moment.", "This is the lowest state found from six collinear starts."], "caution": "Some of these results are doubtful; see the notes after them.", "values": {"magnetic_order": "ferromagnetic", "kind_of_order_is_decided_in_this_method": false, "net_moment_μB_per_formula_unit": 5.0, "magnetisation_T": 0.16, "site_moments_μB": {"Pu": 4.81}, "with_spin_orbit": {"sizes_of_spin_moments_μB": {"Pu": 4.64}, "net_spin_moment_μB_per_formula_unit": 4.85}, "without_it_on_the_same_k_points": {"sizes_of_spin_moments_μB": {"Pu": 4.81}, "net_spin_moment_μB_per_formula_unit": 5.0}}, "structure": {"cell": {"a": 7.656, "b": 8.658, "c": 12.963, "beta": 120.94}, "sites": [["Tl", "4e", 0.1956, 0.0926, 0.7371], ["In", "2a", 0, 0, 0], ["Pu", "2d", 0.5, 0, 0.5], ["Br", "4e", 0.1379, 0.1647, 0.451], ["Br", "4e", 0.2678, 0.7148, 0.422], ["Br", "4e", 0.4117, 0.0617, 0.2597]], "relaxed_in": "r²SCAN+U (U = 1 eV on Pu)", "starting_structure": "a calculated one from the Alexandria database"}, "ground_state": {"method": "r²SCAN+U", "program": "dft", "energy_above_hull_meV_per_atom": 32}, "notes_on_the_results": {"notes": ["The magnetic order is undecided, since the lowest states are too close to rank with confidence. One of them has opposed spins and no net moment, and the values are for another. The spins lie 7.7 Å or more apart and hardly couple, so they would be paramagnetic at all but the lowest temperatures.", "The electrons with a U may settle in several states, and this is the lowest that a search found in this cell."]}}